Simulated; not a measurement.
{"formula": "Ba2Mg2Zn", "space_group": "C2/c", "property": "orbital make-up of the electronic states", "method": {"name": "r²SCAN, with Löwdin's projections of the states", "program": "our DFT code", "known_error": "In our tests on 61 crystals, our DFT code and VASP agreed within 0.05 eV on a centre and 1 point on a share nine times in ten, but another choice of orbitals often changes a share by 10 to 60% of itself, and typically moves a centre by 0.1 eV, or by 0.3 for an early metal's d and 0.7 for a metal's p."}, "notes": ["Our DFT code projects the states on free atoms' orbitals, made orthogonal by Löwdin's method, and our own script averages over energy, so counts and shares are approximate.", "A shell's centre is the mean energy of the middle 80% of its filled states, over all its element's atoms, and its marks are the means around their 10% and 90% points. Its count includes its share of the bonds, so a formally empty shell has one too.", "In our tests against measurement (in arXiv:1505.05245 and arXiv:2007.11150), r²SCAN put the d states of Zn and Cd 1.6 to 3.2 eV too high.", "Energies are from the Fermi level, and states are counted down to −17 eV. A shell may have gaps between its marks, so its centre is a mean and needn't be a level. Weight in a distant band can pull a mark far out, and the centre too.", "Densities of states are of both spins, and are converged to about 5%, except beside narrow peaks and in dips. Those at the Fermi level are averaged over about 0.1 eV, so beside a steep edge they take in its tail.", "The empty d shell of Ba is projected on for the shares, and not for the counts.", "The d shell of Ba is wide enough to take in part of the neighbours' states, so its weight at the Fermi level can be too high.", "These states are calculated without spin–orbit coupling, which would split Ba 5p."], "caution": "Some of these results are doubtful; see the notes after them.", "structure": {"cell": {"a": 12.199, "b": 7.548, "c": 8.073, "beta": 109.68}, "sites": [["Ba", "8f", 0.1678, 0.0806, 0.1425], ["Mg", "8f", 0.0813, 0.3826, 0.4531], ["Zn", "4e", 0, 0.6948, 0.25]], "relaxed_in": "r²SCAN", "starting_structure": "a calculated one from the Alexandria database"}, "values": {"filled_shells": {"Ba 5p": {"electrons_per_atom": 6.0, "centre_eV": -14.26, "lower_mark_eV": -14.5, "upper_mark_eV": -14.1}, "Zn 3d": {"electrons_per_atom": 10.0, "centre_eV": -7.06, "lower_mark_eV": -7.1, "upper_mark_eV": -7.0}}, "states_at_the_fermi_level_per_eV_per_atom": 0.77, "mean_states_per_eV_per_atom_in_ranges_from_the_fermi_level": {"−1.5 to 0 eV": 0.6, "−0.3 to 0 eV": 1.01, "0 to 0.3 eV": 0.63, "0 to 1.5 eV": 0.79}, "shares_at_the_fermi_level_percent": {"Ba 5d": 58, "the rest": 42}, "states_at_the_fermi_level_per_eV_per_atom_of_its_element": {"Ba 5d": 1.12, "Zn 3d": 0.004}}, "ground_state": {"method": "r²SCAN", "program": "our DFT code", "energy_above_hull_meV_per_atom": 49, "magnetic_order": "ferromagnetic", "kind_of_order_is_decided_in_this_method": false}, "notes_on_the_results": {"notes": ["Within 1.5 eV of the Fermi level the density of states, per eV and atom and averaged over about 0.1 eV, is highest (1.07) at −0.25 eV. Within 1.5 eV of the Fermi level it is lowest (0.24) at −1.15 eV.", "The rest of the states lies in shells that aren't named, such as most elements' outer s, or in no orbital, as between the atoms. At the Fermi level it is so large that the named shells are a poor description. Most metals' empty p shells aren't projected on, so their neighbours' counts and shares take in part of that weight.", "The remaining notes are on the crystal's structure and ground state.", "The magnetic order is undecided, since a rougher run with opposed spins, which are slight within the atomic spheres, ended near or below parallel spins and wasn't followed up. DFT often gives a metal weak moments that the real one lacks, so this one's may not be real."]}, "run_times": {"this_property": ["Our DFT code, r²SCAN single point with density of states, 4 runs (10 atoms, 180 k-points, 1,089-point k-mesh for the density of states, spin-polarised): 1.9 to 2.6 min each on 16 vCPUs (AMD EPYC), summing to 8.7 min.", "Of these, the runs added for the analysis of the shells (methods run: r²SCAN) used 73 vCPU-minutes.", "Of these, the runs added for the analysis of the Fermi level (methods run: r²SCAN) used 66 vCPU-minutes.", "A calculation may also rest on runs that weren't added for it."]}}